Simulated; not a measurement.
{"formula": "ZnP4", "space_group": "P4_12_12", "property": "point defect", "of": {"defect": "Ge on P's site", "site": ["P", "8b", 0.0748, 0.6813, 0.799]}, "method": {"name": "r²SCAN supercell at one k-point, searched from several starting structures in PBEsol, corrected for its size, and set against HSE06's band edges", "program": "VASP 6.6.1, with our DFT code for the band edges and the permittivity, and pydefect 0.10.1 for the correction", "known_error": "Twenty-four acceptors' levels were 0.26 eV from measured ones on average, and mostly too deep; formation energies were 0.5 eV off for Schottky and Frenkel pairs, nearly all in halides, and a like calculation of neutral oxygen vacancies was 0.8 eV off."}, "notes": ["Charges from +1 to −1 were calculated, in a supercell of 80 atoms whose images lie 10.0 Å apart. There, at one mean-value k-point, away from Γ, VASP relaxed nine defect structures with PBEsol, and then, with r²SCAN, the best at each charge that the defect held. A relaxation stops, often at its first step in the second functional, once it is predicted to gain under 4 meV more in the first or 8 meV in the second, and that gain is counted. One that runs out of steps may have up to 50 meV left. The size correction (after Kumagai and Oba) uses a static permittivity of 18 to 76 by axis. Of two sites it is on the one that is lowest at a charge of −1, by 0.37 eV in PBEsol. Its other charges were started only there, and on another site its levels may differ.", "Only the nearest neighbours are listed, so longer bonds may be left out.", "The remaining notes are on the crystal's structure and ground state.", "The gap in r²SCAN is typically 20 to 30% too narrow, by our tests."], "caution": "Some of these results are doubtful; see the notes after them.", "structure": {"cell": {"a": 5.021, "c": 14.531}, "sites": [["Zn", "4a", 0.1969, 0.1969, 0], ["P", "8b", 0.0122, 0.8988, 0.1251], ["P", "8b", 0.0748, 0.6813, 0.799]], "relaxed_in": "r²SCAN", "starting_structure": "a calculated one from the Materials Project"}, "values": {"host_band_gap_eV": 1.55, "stable_charges": [0, -1], "transition_levels": [{"charges": "0/-1", "above_valence_band_eV": 0.01, "below_conduction_band_eV": 1.54, "kind": "shallow acceptor"}], "formation_energy_with_fermi_level_at_valence_band_top_eV": {"0": 1.27, "-1": 1.28}, "formation_energy_with_fermi_level_in_mid_gap_eV": 0.51, "growth_for_these_energies": {"favours_the_defect": "most", "chemical_potentials_from_elements_at_0_K_eV": {"Ge": -0.17, "P": 0.0}, "in_equilibrium_with": ["the phases into which the crystal would decompose, in its place", "elemental P", "solid ZnP₂ from the Materials Project", "solid ZnGeP₂ from the Materials Project"]}}, "ground_state": {"method": "r²SCAN", "program": "our DFT code", "energy_above_hull_meV_per_atom": 49, "magnetic_order": "none"}, "notes_on_the_results": {"notes": ["Aligned by the mean electrostatic potential, HSE06's valence-band top lies 0.26 eV below r²SCAN's, and its conduction-band bottom 0.14 eV above r²SCAN's, whose gap is 1.15 eV with the supercell's settings. Unless it is said below, a deep level stays put while those edges move, so its depth changes by that edge's shift.", "The level (0/−1) is shallow: no deeper state of its hole was found by a search that began in PBEsol, and a hydrogen-like model with a calculated band mass of 2 free-electron masses binds it by roughly 0.012 eV.", "At a charge of −1, it has 3 P at 2.32 to 2.36 Å and 1 Zn at 2.53 Å, where P had 3 P at 2.18 to 2.24 Å.", "These energies put the crystal 49 meV per atom above its competing phases of other formulas, so it is taken as level with them, which narrows the chemical potentials' range or fixes them.", "With the Fermi level less than 0.27 eV below the conduction-band bottom its energy is below zero, so it would form until it had pushed the Fermi level back."]}, "run_times": {"this_property": ["Our DFT code, r²SCAN single point (20 atoms, 32 k-points): 12 s on 4 vCPUs (AMD EPYC).", "Our DFT code, HSE06 single point with band energies (20 atoms, 50 k-points, bands at 4 k-points): 4.1 min on 16 vCPUs (AMD EPYC).", "Our DFT code, r²SCAN single point with band energies (20 atoms, 50 k-points, bands at 4 k-points): 13 s on 4 vCPUs (AMD EPYC).", "Our DFT code, r²SCAN DFPT Γ-point phonons, permittivity and Born charges with their ground state (20 atoms, 72 k-points, further k-points of its own for the field's response): 92 s on 16 vCPUs (AMD EPYC).", "Our DFT code, r²SCAN DFPT Γ-point phonons with their ground state (20 atoms, 256 k-points): 2.6 min on 16 vCPUs (AMD EPYC).", "pydefect, finite-size charge corrections, 8 runs: 3 to 4 s each on 4 vCPUs (AMD EPYC), summing to 27 s.", "Its runs, timed or not, include those on the perfect crystal, and any on an element, but not those behind its hull of competing phases."]}}